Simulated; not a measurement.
{"formula": "Sc8Al2Sn", "space_group": "C2/m", "property": "altermagnetism and spin splitting", "method": {"name": "r²SCAN", "program": "our DFT code", "known_error": "Its classing of a given order agreed with a second analysis for all 137 antiferromagnets in our tests, so it is as sure as the calculated order and structure."}, "notes": ["The values leave out spin–orbit coupling."], "caution": "The crystal's structure or ground state is in some doubt; see the notes after the results.", "values": {"is_altermagnet": false, "largest_spin_moment_within_a_sphere_μB": 0.16}, "structure": {"cell": {"a": 15.039, "b": 4.796, "c": 7.707, "beta": 118.36}, "sites": [["Sc", "4i", 0.0982, 0, 0.4595], ["Sc", "4i", 0.1842, 0, 0.9439], ["Sc", "4i", 0.3514, 0, 0.7999], ["Sc", "4i", 0.4417, 0, 0.2785], ["Al", "4i", 0.2798, 0, 0.3749], ["Sn", "2a", 0, 0, 0]], "relaxed_in": "r²SCAN", "starting_structure": "a calculated one from the Alexandria database"}, "ground_state": {"method": "r²SCAN", "program": "our DFT code", "energy_above_hull_meV_per_atom": 69, "magnetic_order": "antiferromagnetic", "kind_of_order_is_decided_in_this_method": false}, "repeats": [{"of": "an analysis of altermagnetism", "report": ["VASP calculated it again in r²SCAN, from its magnetic order and with no atom moved. The largest moment in an atom's sphere is 0.16 μB, where it was 0.16.", "Spin symmetry: it isn't an altermagnet, since a translation takes one spin's atoms to the other's, which makes the two spins' bands the same at every k-point. None of the orders that the ground state searched is one.", "VASP made no search of its own for magnetic orders."], "run_times": {"this_calculation": ["VASP, r²SCAN single point, 2 runs (22 atoms, spin-polarised): 7.5 min (15 k-points, light settings) and 66 min (120 k-points) on 16 vCPUs (AMD EPYC)."]}}], "notes_on_the_results": {"notes": ["In the calculated order, spins are parallel out to 4.93 Å, and opposed in all of the Sc4–Sc4 pairs at 5.35 Å and in none at 5.66 Å. An element's sites are numbered as they come in the structure. The real crystal's pattern can be another.", "It isn't an altermagnet, since a translation takes one spin's atoms to the other's, which makes the two spins' bands the same at every k-point. None of the orders that were searched is one.", "The remaining notes are on the crystal's structure and ground state.", "The magnetic order is undecided, since the lowest states are too close to rank with confidence. DFT often gives a metal weak moments that the real one lacks, so this one's may not be real."]}}